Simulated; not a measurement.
{"formula": "RbPaTe3", "space_group": "P6_3/mmc", "property": "spin–orbit splittings at the band edges", "method": {"name": "r²SCAN with spin–orbit coupling", "program": "dft", "known_error": "In our tests on 11 semiconductors with no atom heavier than tellurium, r²SCAN's split-off energies were typically 5% under the measured ones (in Carrier and Wei, arXiv:cond-mat/0403409), while its gaps are usually too narrow, and its spin splittings have had only one test against measurement (Sakano et al., arXiv:1205.3005)."}, "notes": ["The bands, and so the gap, were made self-consistent with spin–orbit coupling, with no atom moved.", "The crystal has an inversion, which with time reversal keeps every level twofold, so no band's spins are split.", "Coordinates of k are in the reciprocal axes of the conventional cell.", "The remaining notes are on the crystal's structure and ground state.", "Few compounds of Pa have been made, so a missing competing phase is likelier than usual.", "The ground state's two gaps alone don't show whether spin–orbit coupling has inverted the bands."], "caution": "Some of these results are doubtful; see the notes after them.", "values": {"r²SCAN_gap_without_the_coupling_eV": 0.12, "r²SCAN_gap_with_the_coupling_eV": 0.17, "valence_top_at": "Γ", "conduction_bottom_at": "near k = (0, 0, 0.12)", "valence_spin_splitting_meV": 0, "valence_spin_splitting_coefficient_α_eV_Å": 0, "conduction_spin_splitting_meV": 0, "conduction_spin_splitting_coefficient_α_eV_Å": 0}, "structure": {"cell": {"a": 7.973, "c": 7.452}, "sites": [["Rb", "2c", "1/3", "2/3", 0.25], ["Pa", "2a", 0, 0, 0], ["Te", "6h", 0.8291, 0.6582, 0.25]], "relaxed_in": "r²SCAN+rVV10", "starting_structure": "a calculated one, made by putting other elements into a structure from the Materials Project or the Crystallography Open Database and relaxing it with the learned potential PET-OMat"}, "ground_state": {"method": "r²SCAN+rVV10", "program": "dft", "energy_above_hull_meV_per_atom": 56, "magnetic_order": "none"}, "notes_on_the_results": {"notes": ["In so narrow a gap the coupling may have inverted the bands, which this calculation doesn't check.", "Without the coupling, neither edge is a threefold level that lies clear of the other bands, so no split-off energy is given.", "The remaining notes are on the crystal's structure and ground state.", "The crystal's relaxation began in space group P6_3mc with 10 atoms in the primitive cell, and ended within 0.03 Å of the higher symmetry of space group P6_3/mmc.", "In r²SCAN+rVV10, a gap as narrow as this crystal's is often half the real one, or less."]}, "run_times": {"this_property": ["r²SCAN single point, 2 runs (10 atoms): 15 s (3×3×3 k-mesh) and 30 s (5×5×5 k-mesh) on 4 vCPUs (Intel Xeon).", "r²SCAN single point with band energies (10 atoms, 80 k-points, bands at 56 k-points): 21 s on 16 vCPUs (Intel Xeon).", "r²SCAN single point with band energies (10 atoms, 80 k-points, bands at 4 k-points): 24 s on 4 vCPUs (Intel Xeon).", "r²SCAN+SOC single point with band energies (10 atoms, 4×4×4 k-mesh, with a search for the band edges over many further k-points): 45 s on 16 vCPUs (Intel Xeon).", "Together these used 22 vCPU-minutes."]}}